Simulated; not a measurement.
{"step": "CHCHCHC* → CHCHC* + CH*", "face": "ZrSi₂(021)", "about": "Part of a network of reactions for the thermal atomic layer deposition of ZrSi2 on itself. The slab was cut from the crystal at rev-vdW-DF2's lattice (a = 3.698, b = 14.789, c = 3.674 Å), and is 8.9 Å thick, with its lowest 56% of atoms held and Si outermost. In rev-vdW-DF2 it had the lowest surface energy, by only 2.8%, of 36 endings of 9 low-index faces that aren't polar, each in its smallest cell, at chemical potentials midway between those of the film's equilibria with its two neighbouring solids. In rev-vdW-DF2's tests of this slab with Cl, CO and an adatom, a finer k-mesh than the energies' moved an energy of adsorption by up to 0.02 eV (1.3%), a wider cell (where the site was the same) by 0.03 eV (2.3%), and more held layers by 0.10 eV (7.1%), where the percentages are of those energies' mean size. By rev-vdW-DF2's static energies this ending would take up more Si even at the film's Si-poor limit, so a lone fragment here binds to a face that would probably be partly covered.", "method": "Plane-wave PAW DFT in our DFT code. rev-vdW-DF2 made the structures and vibrations, from starts that learned potentials proposed, and r²SCAN+rVV10, optB88-vdW and RPBE are single points on those structures. optB88-vdW is close kin to rev-vdW-DF2, so their agreement shows little, and RPBE has no dispersion, so it binds large fragments too weakly. A star marks what is adsorbed. Each fragment is alone in its cell on a clean face, where a film that grows is crowded and rough. Energies are electronic, with no zero-point energy unless they say so. The slab is Zr18Si36, with its lowest 30 atoms held, in a cell of 0.92 nm² by 25 Å, with a dipole correction. Its k-mesh is 2×2 shifted for structures and 3×3 for energies, which are extrapolated from a Gaussian smearing of 0.2 eV. Each energy had a search for lower electronic states. rev-vdW-DF2's also tested for a magnet, and the other methods have spin only where it found one. Wavenumbers are with the slab held still, so by the reduced mass the stretch of a bond to one of its atoms is too low, by up to about half where that atom is much the lighter. Reactants and products are each at their lowest found, and apart, from runs that aren't among those timed here. Atoms count as bonded within 1.22 times the sum of their covalent radii plus 0.1 Å, and hollows of different stacking aren't told apart.", "search": "The learned potential PET-MAD began 18 scans and 40 guesses with the bonds half made, and refined the lowest, which it also tried at 24 other places. Another learned potential climbed from 32 copies of the lowest tops. DFT tried 2 of the lowest paths, and a lower one may exist. Moves between sites and conformers are taken to be faster than the step. One calculator jumped between all these structures, which is the likely cause of any warning on its trajectory's energy.", "known_errors": ["Against 15 barriers of small molecules on Ru, Rh, Ir and NiAl, derived from measurements (three are those of functionals that match molecular beams, one of them RPBE), the mean absolute error was 0.41 eV (46% of the mean size) in rev-vdW-DF2, 0.50 (55%) in r²SCAN+rVV10, 0.35 (39%) in optB88-vdW and 0.16 (18%) in RPBE. On average rev-vdW-DF2 put the 7 from the gas 0.56 eV (77%) too low, the 5 splittings on the surface 0.29 eV (31%) too low and the 3 recombinations 0.28 eV (22%) too high. In rev-vdW-DF2, 29 differences between them of over 0.2 eV (0.87 on average) were 58% off, and 86% had the right sign. So rev-vdW-DF2 missed our pass mark (0.2 eV and 25%, with differences under 50% off and 85% right in sign). RPBE met it. Trends between faces are barely tested. No measured case had a halogen, a precursor or a large ligand, or was on Mo or a silicide.", "A random 162 steps were searched again on PET-MAD alone, about three times as hard and from another seed. In rev-vdW-DF2 its top was over 0.1 eV lower (about 14% of a typical barrier) in 24, and that much higher in 11. Only 10 of the lower ones were converged saddles that lead to the products, and those were at most 0.5 eV lower.", "As a test of the program alone, VASP made r²SCAN+rVV10 single points on the same structures for 1099 steps of smaller fragments without spin. Its barriers differed from our DFT code's by a mean 0.004 eV (0.6% of their mean size), and by at most 0.03."], "outcome": "The top is a saddle that was converged on DFT's forces, with a negative curvature along its mode. DFT relaxations from its two sides gave the structures before and after it. Those could stop at 0.05 eV/Å, so either may be a shelf and no true minimum.", "top_above_the_reactants_eV": {"rev-vdW-DF2": 1.27, "r²SCAN+rVV10": 1.3, "optB88-vdW": 1.23, "RPBE": 1.26, "range": "0.07 eV, 6% of their mean size (0.07 eV without RPBE)"}, "reaction_energy_eV": {"rev-vdW-DF2": -0.64, "r²SCAN+rVV10": -0.81, "optB88-vdW": -0.67, "RPBE": -0.7, "range": "0.17 eV, 24% of their mean size (0.17 eV without RPBE)", "signs": "agree"}, "rates": {"about": "By transition-state theory, at kT/h over the highest in free energy of the top and the two sides, with no tunnelling, diffusion or count of equivalent paths. Where two fragments meet, a constant is per site, and is to be multiplied by both coverages. The adsorbate's atoms vibrate harmonically on a rigid slab, with imaginary modes and those under 50 cm⁻¹ raised to that, which understates the entropy of what is loosely bound.", "°C": [200, 300, 400], "forward": {"rev-vdW-DF2_zero_point_change_to_the_top_eV": -0.09, "rev-vdW-DF2_prefactor_over_the_top_at_300_°C_per_s": "7.1e+12", "log10_rate_constant_per_s": {"rev-vdW-DF2": [0.2, 2.5, 4.1], "r²SCAN+rVV10": [-0.1, 2.3, 3.9], "optB88-vdW": [0.6, 2.8, 4.4], "RPBE": [0.4, 2.6, 4.2], "range": [0.7, 0.5, 0.5], "range_without_RPBE": [0.7, 0.5, 0.5]}}, "backward": {"rev-vdW-DF2_zero_point_change_to_the_top_eV": -0.02, "rev-vdW-DF2_prefactor_over_the_top_at_300_°C_per_s": "5.8e+12", "log10_rate_constant_per_s": {"rev-vdW-DF2": [-7.4, -3.9, -1.4], "r²SCAN+rVV10": [-9.4, -5.5, -2.8], "optB88-vdW": [-7.2, -3.7, -1.2], "RPBE": [-7.8, -4.2, -1.7], "range": [2.2, 1.8, 1.6], "range_without_RPBE": [2.2, 1.8, 1.6]}}}, "in_rev-vdW-DF2": {"apart": {"CHCHCHC*": "C to 2 Si and 2 Zr; C to 1 Zr (×2); C to 1 Si and 2 Zr; H to 1 Zr", "CH*": "C to 2 Si and 2 Zr", "CHCHC*": "C to 1 Si and 2 Zr; C to 1 Zr; C to 1 Si and 1 Zr"}, "along_the_path": {"before": {"eV_against_the_top_on_the_structures_mesh": -0.99, "parting_C4–C6_Å": 1.46, "bonded": "C to 1 Si and 2 Zr; C to 1 Zr; C to 1 Si; C to 2 Si and 1 Zr"}, "top": {"eV_against_the_top_on_the_structures_mesh": 0.0, "parting_C4–C6_Å": 2.25, "bonded": "C to 1 Si and 2 Zr; C to 1 Zr; C to 1 Si and 1 Zr; C to 2 Si and 1 Zr"}, "after": {"eV_against_the_top_on_the_structures_mesh": -0.4, "parting_C4–C6_Å": 3.01, "bonded": "C to 1 Si and 2 Zr; C to 1 Zr; C to 1 Si and 1 Zr; C to 2 Si and 1 Zr"}}, "at_the_top": {"bonds_to_the_slab_Å": {"C1–Si(s)": [1.86], "C1–Zr(s)": [2.28, 2.38], "C2–Zr(s)": [2.51], "C4–Si(s)": [1.89], "C4–Zr(s)": [2.64], "C6–Si(s)": [1.88, 2.05], "C6–Zr(s)": [2.37]}, "own_bonds_Å": {"C1–C2": 1.41, "C2–H3": 1.1, "C2–C4": 1.42, "C4–H5": 1.1, "C6–H7": 1.1}, "bader_charge_e": -3.3, "bader_charges_e": {"C1": -1.27, "C2": -0.07, "H3": 0.04, "C4": -0.76, "H5": 0.05, "C6": -1.35, "H7": 0.06}, "work_function_eV": {"clean": 4.95, "with_it": 4.41}, "d_band_centre_of_the_bonded_atoms_when_clean_eV": 1.3, "largest_move_of_a_slab_atom_Å": 0.3, "wavenumbers_cm-1": "314i 236 294 366 384 436 441 493 531 665 679 758 877 888 1090 1229 1236 1370 2966 2996 3032", "structure_Å": "C1 0.00 0.00 0.44; C2 0.01 -1.14 1.27; H3 -0.61 -1.17 2.18; C4 0.70 -2.34 0.99; H5 0.61 -3.11 1.78; C6 2.88 -2.01 0.56; H7 3.16 -2.33 1.57; Zr(s) -0.87 -1.67 -1.02; Zr(s) 1.12 1.28 -1.07; Si(s) -1.51 1.04 0.12; Si(s) 1.54 -3.14 -0.50; Zr(s) 4.07 -2.83 -1.32; Si(s) 3.24 -0.35 -0.24"}}, "run_times": ["a search for a fragment's poses with the learned potential PET-MAD (61 atoms): 492 s on 16 vCPUs (Intel Xeon).", "a search for a step's saddles with the learned potential PET-MAD (61 atoms): 451 s on 16 vCPUs (Intel Xeon).", "rev-vdW-DF2 search for a saddle and its ends in our DFT code, with the learned potential PET-MAD choosing the steps (61 atoms): 698 s on 16 vCPUs (Intel Xeon).", "rev-vdW-DF2 relaxation of a slab in our DFT code (54 atoms): 18 s on 16 vCPUs (AMD EPYC).", "rev-vdW-DF2 single point on a slab in our DFT code, with a search for lower electronic states, 3 runs (54 to 61 atoms): 11 to 177 s each on 16 vCPUs (AMD EPYC).", "r²SCAN+rVV10 single point on a slab in our DFT code, with a search for lower electronic states, 2 runs (54 to 61 atoms): 59 to 105 s each on 16 vCPUs (AMD EPYC, Intel Xeon).", "optB88-vdW single point on a slab in our DFT code, with a search for lower electronic states, 2 runs (54 to 61 atoms): 25 to 50 s each on 16 vCPUs (AMD EPYC, Intel Xeon).", "RPBE single point on a slab in our DFT code, with a search for lower electronic states, 2 runs (54 to 61 atoms): 16 to 25 s each on 16 vCPUs (AMD EPYC, Intel Xeon).", "searches for saddles and their ends with a learned potential, and not DFT (61 atoms): 19 s on one shared H100.", "rev-vdW-DF2 force constants of an adsorbate by finite differences in our DFT code, 2 runs (61 atoms): 208 to 502 s each on 16 vCPUs (Intel Xeon)."]}